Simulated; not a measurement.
{"formula": "SrAl2O4", "space_group": "P2_1", "property": "relaxed structure and ground state", "method": {"name": "r²SCAN+D4", "program": "dft", "in_general": "The crystal is relaxed with density functional theory in a plane-wave PAW code, using r²SCAN+D4, with spin. That is r²SCAN, a meta-GGA functional, with the D4 correction for dispersion forces. DFT starts from a learned potential's guess (PET-MAD or PET-OMat) where that lies near the starting structure, and from the starting structure too where the guess goes far. A few collinear magnetic orders are tried wherever a moment survives, and the relaxation keeps the starting symmetry unless such an order lowers it. All this is at 0 K, for perfectly ordered crystals, without zero-point energy, spin–orbit coupling or a Hubbard U. D4 adds an attraction between pairs of atoms, whose strength goes by their elements, their numbers of neighbours and their estimated charges, and a term for triples. For many elements the pairs' strength can change abruptly with the number of neighbours, which put steps of up to 40 meV per atom in the energies of their measured crystals as we scaled the cells. Such steps turned up with Be, Na, Mg, K, Ca, Cr, Mn, Fe, Co, Ni, Rb, Sr, Tc, Ru, Pd, In, Sn, Cs, Ba, Eu, Re, Os, Tl and Pb, though seldom with some of them. Smaller ones, of up to about 7 meV per atom, also turned up with some of the other elements, most often Mo and W."}, "notes": ["The dispersion term of r²SCAN+D4 can change abruptly with an atom's number of neighbours. As we scaled measured crystals' cells, this put steps of up to 14 meV per atom in the energies of some with Sr. We didn't check this crystal or its elements' references for such a step. One could make its cell and energy wrong."], "structure": {"cell": {"a": 5.153, "b": 8.782, "c": 8.412, "beta": 93.5}, "sites": [["Sr", "2a", 0.1986, 0, 0.0311], ["Sr", "2a", 0.2511, 0.9927, 0.491], ["Al", "2a", 0.1985, 0.3231, 0.3204], ["Al", "2a", 0.2225, 0.3254, 0.7086], ["Al", "2a", 0.2705, 0.6551, 0.2003], ["Al", "2a", 0.2893, 0.6626, 0.8097], ["O", "2a", 0.0631, 0.1997, 0.8305], ["O", "2a", 0.1001, 0.8291, 0.7935], ["O", "2a", 0.1013, 0.5104, 0.7316], ["O", "2a", 0.1159, 0.2743, 0.5137], ["O", "2a", 0.3419, 0.5034, 0.3298], ["O", "2a", 0.3546, 0.6059, 0.0084], ["O", "2a", 0.4071, 0.1771, 0.2688], ["O", "2a", 0.4363, 0.8226, 0.2644]], "relaxed_in": "r²SCAN+D4", "starting_structure": "a measured one from the Crystallography Open Database", "before_relaxation": {"space_group": "P2_1", "cell": {"a": 5.163, "b": 8.816, "c": 8.447, "beta": 93.42}, "sites": [["Sr", "2a", 0.202, 0, 0.0292], ["Sr", "2a", 0.2507, 0.9929, 0.4905], ["Al", "2a", 0.2025, 0.3222, 0.3191], ["Al", "2a", 0.2236, 0.3244, 0.7087], ["Al", "2a", 0.2713, 0.6535, 0.2003], ["Al", "2a", 0.2842, 0.6615, 0.8105], ["O", "2a", 0.064, 0.1959, 0.826], ["O", "2a", 0.094, 0.8239, 0.794], ["O", "2a", 0.102, 0.5089, 0.735], ["O", "2a", 0.124, 0.2739, 0.513], ["O", "2a", 0.345, 0.4999, 0.327], ["O", "2a", 0.349, 0.6049, 0.01], ["O", "2a", 0.411, 0.1769, 0.264], ["O", "2a", 0.436, 0.8189, 0.265]]}}, "values": {"volume_Å3_per_atom": 13.57, "density_g_per_cm3": 3.59, "formation_energy_eV_per_atom": -3.352, "band_gap_eV": 4.97, "least_direct_gap_eV": 5.05, "magnetic_order": "none"}, "measured": ["Measured at an unlisted temperature: a = 5.163 Å, b = 8.816 Å, c = 8.447 Å and β = 93.42° (Zeitschrift für anorganische und allgemeine Chemie, 1981; COD 2002284). The relaxed volume is 1.0% smaller. In the measured cell, the relaxed fractional coordinates put every atom within 0.05 Å of its measured place."], "notes_on_the_results": {"notes": ["Relaxed SrAl₂O₄: space group P2_1, 28 atoms in the primitive cell, 13.57 Å³ per atom, 3.59 g/cm³", "Neighbours: Sr1 has 8 O at 2.50 to 3.21 Å and 4 Al at 3.22 to 3.36 Å [2 more O at 3.56 to 3.63 Å]. Sr2 has 7 O (6 at 2.51 to 2.69 and 1 at 3.06 Å) [2 more O at 3.49 to 3.57 Å]. Al1, Al2, Al3 and Al4 have 4 O at 1.74 to 1.77 Å [AlO₄ tetrahedron, angles 102 to 115°]. O1, O2 and O6 have 2 Al at 1.75 to 1.77 Å (119 to 140° apart) and 2 Sr (1 at 2.50 to 2.53 and 1 at 3.00 to 3.21 Å). O3, O4, O7 and O8 have 2 Al at 1.74 to 1.77 Å (121 to 137° apart) and 2 Sr at 2.53 to 2.74 Å. O5 has 2 Al at 1.75 Å (126° apart) and 1 Sr at 2.51 Å. The shortest Al–Al distance is 3.03 Å and Sr–Sr 3.86 Å.", "Formation energy: −3.352 eV per atom, from fcc Sr (space group Fm-3m, ferromagnetic in r²SCAN+D4, unlike the real metal; the moments lower it by about 8 meV per atom), fcc Al (space group Fm-3m) and O₂ molecules.", "Magnetism: no moments survive from a start with parallel spins.", "Band gap (r²SCAN+D4): 4.97 eV, indirect, from the zone-boundary point k = (0.5, 0, 0) to Γ. The least direct gap is 5.05 eV, at Γ. Here k is in the reciprocal axes of the conventional cell."]}, "run_times": {"this_calculation": ["The learned potential PET-MAD, first guess at the structure, which DFT may not use (28 atoms): 14 s on 4 vCPUs (Intel Xeon).", "r²SCAN+D4 single point, 2 runs (28 atoms): 9 s (24 k-points, spin-polarised) and 14 s (108 k-points) on 16 vCPUs (AMD EPYC).", "r²SCAN+D4 relaxation (28 atoms, 24 k-points, 5 steps): 9 s on 16 vCPUs (AMD EPYC).", "r²SCAN+D4 single point with band energies, 2 runs (28 atoms, 24 k-points): 9 s (bands at 20 k-points) and 34 s (bands at 66 k-points) on 16 vCPUs (AMD EPYC).", "r²SCAN+D4 single point with band energies (28 atoms, 24 k-points, bands at 10 k-points): 19 s on 4 vCPUs (AMD EPYC).", "Together these used 22 vCPU-minutes."]}}